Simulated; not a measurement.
{"formula": "InBrCl2", "space_group": "P-1", "property": "Bader charges", "method": {"name": "r²SCAN+rVV10, with Bader's analysis of the density", "program": "our DFT code", "known_error": "In our tests on over 100 crystals, our DFT code's and VASP's mean charges of an element differed by 0.01 e in the median, and by about 0.3 e at most, in perchlorates, where our DFT code's match a calculation with all the electrons."}, "notes": ["A Bader charge is not an oxidation state: in a salt it's usually smaller, and in an alloy it also counts how the atoms share the space.", "Our own script averages the atoms' charges, and gives any maximum of the density on a bond between two like atoms of a non-metal or metalloid to those atoms.", "The remaining notes are on the crystal's structure and ground state.", "The gap of a halide in r²SCAN+rVV10 is typically 25 to 35% too narrow, by our tests."], "structure": {"cell": {"a": 6.415, "b": 6.555, "c": 7.126, "alpha": 90.77, "beta": 116.61, "gamma": 119.08}, "sites": [["In", "2i", 0.1678, 0.3346, 0.0005], ["Br", "2i", 0.0088, 0.0841, 0.2545], ["Cl", "2i", 0.3021, 0.7205, 0.2381], ["Cl", "2i", 0.3398, 0.567, 0.7643]], "relaxed_in": "r²SCAN+rVV10", "starting_structure": "a calculated one from the Open Quantum Materials Database"}, "values": {"mean_charges_e": {"In": 1.67, "Br": -0.49, "Cl": -0.59}, "mean_basin_volumes_Å3": {"In": 14.0, "Br": 35.4, "Cl": 30.9}}, "ground_state": {"method": "r²SCAN+rVV10", "program": "our DFT code", "energy_above_hull_meV_per_atom": 2, "magnetic_order": "none"}, "run_times": {"this_property": ["Our DFT code, r²SCAN+rVV10 single point with Bader charges (8 atoms, 210 k-points): 18 s on 16 vCPUs (Intel Xeon)."]}}